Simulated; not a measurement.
{"formula": "RbNaHfBr6", "space_group": "P-31c", "property": "refractive index and optical absorption", "method": {"name": "r²SCAN+rVV10 by independent particles, moved to HSE06's gap, without excitons, local fields, phonons or spin–orbit coupling", "program": "dft", "known_error": "In our tests on 54 crystals with direct gaps over 1.2 eV, it missed the refractive index measured below the gap by 3% on average, while Abbe numbers were about a quarter too high, and absorption near the edge was often only half the measured."}, "notes": ["The onsets rest on HSE06's gap, which is too narrow in such halides, and leave out excitons, which lower a real edge and so take back part of that error. In our tests on five, that gap lay from 1.5 eV under the measured edge of absorption to 0.3 above it.", "The remaining notes are on the crystal's structure and ground state.", "The gap of a halide in r²SCAN+rVV10 is typically 25 to 35% too narrow, by our tests.", "With spin–orbit coupling a gap in r²SCAN+rVV10 is usually too narrow, so it needn't be nearer the real one than the gap without."], "caution": "Some of these results are doubtful; see the notes after them.", "structure": {"cell": {"a": 7.293, "c": 13.952}, "sites": [["Rb", "2b", 0, 0, 0], ["Na", "2c", "1/3", "2/3", 0.25], ["Hf", "2d", "2/3", "1/3", 0.25], ["Br", "12i", 0.0314, 0.3885, 0.6403]], "relaxed_in": "r²SCAN+rVV10", "starting_structure": "a calculated one from the Alexandria database"}, "values": {"refractive_index_at_long_wavelengths": 1.77, "electronic_permittivity": 3.14, "refractive_index_at_589_nm": 1.82, "birefringence_at_long_wavelengths": 0.001, "birefringence_at_589_nm": 0.001, "abbe_number": 23, "onset_of_direct_absorption_at_1_per_μm_eV": 4.74, "onset_above_band_gap_eV": 0.04, "onset_of_direct_absorption_at_10_per_μm_eV": 4.82, "direct_absorption_at_589_nm_per_μm": 0, "efficiency_of_an_ideal_solar_cell_0.5_μm_thick_by_direct_absorption_percent": 0.0}, "ground_state": {"method": "r²SCAN+rVV10", "program": "dft", "energy_above_hull_meV_per_atom": 45, "magnetic_order": "none"}, "notes_on_the_results": {"notes": ["Every transition is moved up by 0.81 eV, which makes the least direct gap 4.73 eV, as in HSE06. The band gap in HSE06 is 4.70 eV, and without phonons nothing is absorbed between the two.", "The transition across r²SCAN+rVV10's least direct gap, at Γ, is weak: its Kane energy 2|p|²/m is 0.04 eV, as a mean over polarisations (0.06 across c and 0.00 along c). That is summed over the 2 transitions within about 0.03 eV of the lowest. The first transition at that point whose mean Kane energy is 1 eV or more lies 0.14 eV higher. But absorption is strong just above that gap, so the transition across the least direct gap doesn't describe the edge.", "Up to 12 eV, the mean ε₂, smoothed by 0.1 eV, has peaks of 6.2 at 5.3 eV, 3.5 at 7.4 eV and 4.7 at 8.6 eV.", "Spin–orbit coupling, which is left out, narrows the least direct gap by 0.16 eV, and may move the onsets by as much."]}, "run_times": {"this_property": ["HSE06 single point with band energies (18 atoms, 12 k-points, bands at 4 k-points): 51 s on 16 vCPUs (Intel Xeon).", "r²SCAN+rVV10 single point with independent-particle optics (18 atoms, 32 k-points, 205 bands, k·p interpolation between the k-points): 1.7 min on 4 vCPUs (Intel Xeon).", "r²SCAN+rVV10 single point with independent-particle optics (18 atoms, 32 k-points, 1 k-point for the optics, 61 empty bands): 53 s on 4 vCPUs (Intel Xeon).", "Together these used 24 vCPU-minutes."]}}